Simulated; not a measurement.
{"formula": "Mg2Pt3Ge", "space_group": "R-3m", "property": "Bader charges", "method": {"name": "r²SCAN, with Bader's analysis of the density", "program": "our DFT code", "known_error": "In our tests on over 100 crystals, our DFT code's and VASP's mean charges of an element differed by 0.01 e in the median, and by about 0.3 e at most, in perchlorates, where our DFT code's match a calculation with all the electrons."}, "notes": ["A Bader charge is not an oxidation state: in a salt it's usually smaller, and in an alloy it also counts how the atoms share the space.", "Our own script averages the atoms' charges, and gives any maximum of the density on a bond between two like atoms of a non-metal or metalloid to those atoms.", "Electrons between the atoms, as in an electride, count as an atom's unless the density has a maximum there.", "The values leave out spin–orbit coupling."], "values": {"mean_charges_e": {"Mg": 1.63, "Pt": -1.22, "Ge": 0.4}, "mean_basin_volumes_Å3": {"Mg": 6.2, "Pt": 24.3, "Ge": 14.2}}, "structure": {"cell": {"a": 5.453, "c": 11.599}, "sites": [["Mg", "6c", 0, 0, 0.3734], ["Pt", "9d", 0.5, 0, 0.5], ["Ge", "3a", 0, 0, 0]], "relaxed_in": "r²SCAN", "starting_structure": "a calculated one from the Alexandria database"}, "ground_state": {"method": "r²SCAN", "program": "our DFT code", "energy_above_hull_meV_per_atom": 31, "magnetic_order": "none"}, "notes_on_the_results": {"notes": ["The remaining notes are on the crystal's structure and ground state.", "Spin–orbit coupling takes the ground state's density of states at the Fermi level from 0.27 to 0.20 per eV per atom."]}, "run_times": {"this_property": ["Our DFT code, r²SCAN single point with Bader charges (6 atoms, 10×10×10 k-mesh): 27 s on 4 vCPUs (Intel Xeon)."]}}